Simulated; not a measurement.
{"formula": "Lu2FeTiO6", "space_group": "P-1", "property": "magnetic ground state among collinear orders", "method": {"name": "r²SCAN+U (U = 2.5 eV on Fe and 1.4 eV on Ti)", "program": "dft", "known_error": "On oxides and halides with a U in our tests, it told rightly whether a magnet has a net moment or is an antiferromagnet in 158 of 184, missed measured ordered moments by 0.3 μB on average, and gave an order to 10 of 11 that really have none. Its competing phases and elements may have used any of our builds. Put on one zero, their energies agreed within 0.13 meV per atom in nine of ten, but about one magnetic run in fifty ended in another state."}, "notes": ["The moments are spins alone, and a site's is that within a sphere whose radius is about 0.4 of its atom's shortest bond.", "A label such as O1 counts that element's sites, in the structure's order.", "In our tests on oxides, the gap in r²SCAN with a U missed measured ones by 0.5 eV on average, and was about as often too wide as too narrow."], "caution": "Some of these results are doubtful; see the notes after them.", "values": {"magnetic_order": "antiferromagnetic", "kind_of_order_is_decided_in_this_method": true, "net_moment_μB_per_formula_unit": 0.0, "site_moments_μB": {"Fe": [3.43, -3.43], "O1": [0.04, -0.04]}, "list_of_orders": [{"order": "the ground state's order (spins opposed in 2/3 of the Fe–Fe pairs at 5.48 Å, none at 5.50 Å and half at 5.55 Å)", "energy_meV_per_magnetic_atom": -2.9}, {"order": "spins opposed in 1/3 of the Fe–Fe pairs at 5.48 Å, all at 5.50 Å and half at 5.55 Å", "energy_meV_per_magnetic_atom": -2.6}, {"order": "spins opposed in all of the Fe–Fe pairs at 5.48 Å, all at 5.50 Å and none at 5.55 Å", "energy_meV_per_magnetic_atom": -1.1}, {"order": "spins opposed in 2/3 of the Fe–Fe pairs at 5.48 Å, none at 5.50 Å and all at 5.55 Å", "energy_meV_per_magnetic_atom": -0.9}, {"order": "parallel spins", "energy_meV_per_magnetic_atom": 0}]}, "structure": {"cell": {"a": 5.483, "b": 5.48, "c": 5.475, "alpha": 91.3, "beta": 119.12, "gamma": 119.12}, "sites": [["Lu", "2i", 0.4422, 0.7217, 0.1648], ["Fe", "1a", 0, 0, 0], ["Ti", "1g", 0, 0.5, 0.5], ["O", "2i", 0.0847, 0.3686, 0.229], ["O", "2i", 0.1423, 0.2912, 0.762], ["O", "2i", 0.4695, 0.8468, 0.7585]], "relaxed_in": "r²SCAN+U (U = 2.5 eV on Fe and 1.4 eV on Ti)", "starting_structure": "a calculated one from the Alexandria database"}, "ground_state": {"method": "r²SCAN+U", "program": "dft", "energy_above_hull_meV_per_atom": 90}, "notes_on_the_results": {"notes": ["By their coarse meshes of k-points, the list's energies can be several meV off.", "The lowest calculated mixture of competing phases rests on the fitted energy of Fe, with which that metal's compounds are usually off by 0.1 eV for each of its atoms, and seldom by over 0.3. Alloys and other metal-rich compounds of Fe are left out in r²SCAN+U, and one of them might lower the mixture.", "Spins are opposed in 2/3 of the Fe–Fe pairs at 5.48 Å and in none at 5.50 Å. The spins form alternating (1 −1 0) layers, 4.5 Å apart.", "This is the lowest state found from nine collinear starts. The list's distances and energies, per Fe, are from rougher runs with fewer k-points, on the structure relaxed from parallel spins. With the full k-points, and relaxed only where that promised a gain, this state lies 2.9 meV per Fe below parallel spins. Relaxing this order promised next to no gain, so its structure is the one to which the parallel start relaxed. The list leaves out further states, from −0.6 up.", "The electrons with a U may settle in several states, and this is the lowest that a search found in this cell."]}}